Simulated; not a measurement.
{"formula": "AgCrP2S6", "space_group": "P2/c", "property": "lattice thermal conductivity", "of": {"temperature_K": 300}, "method": {"name": "the phonons' Boltzmann equation with three-phonon, four-phonon and isotope scattering but none by spins, and wave-like tunnelling between branches, on forces from r²SCAN+rVV10", "program": "The DFT code, phono3py 4.13 and FourPhonon 1.3, with our own scripts for the force constants", "known_error": "Our test against measurement left out runs that failed such a check."}, "notes": ["The forces are those of the antiferromagnetic state that was calculated, at 0 K. Heat that the spins carry is left out, and so is their scattering of phonons. That scattering would lower the lattice's part, above all where the spins are disordered. In our test at 300 K, MnF₂, MnO and MnTe, and NiO and Fe₂O₃ with a U, came out at 0.7 to 1.4 times their measured conductivities, but Cr₂O₃ at 3.4 times.", "An element's sites are numbered in the order in which the structure lists them.", "Wavevectors q are in the reciprocal axes of the conventional cell.", "The remaining notes are on the crystal's structure and ground state.", "Without a U, the gap in r²SCAN+rVV10 of a compound with moments on an open d shell can be several times too narrow.", "r²SCAN+rVV10 can choose the wrong magnetic order, or give one to a crystal that really has none."], "caution": "Some of these results are doubtful; see the notes after them.", "structure": {"cell": {"a": 6.763, "b": 10.6, "c": 5.877, "beta": 105.81}, "sites": [["Ag", "2e", 0, 0.0626, 0.25], ["Cr", "2e", 0, 0.4217, 0.25], ["P", "4g", 0.1695, 0.2536, 0.797], ["S", "4g", 0.2282, 0.4232, 0.9913], ["S", "4g", 0.2375, 0.2696, 0.4824], ["S", "4g", 0.2847, 0.1033, 0.9817]], "relaxed_in": "r²SCAN+rVV10", "starting_structure": "a measured one from the Crystallography Open Database"}, "values": {"conductivity_W_per_m_K": null}, "ground_state": {"method": "r²SCAN+rVV10", "program": "dft", "energy_above_hull_meV_per_atom": 0, "magnetic_order": "antiferromagnetic"}, "notes_on_the_results": {"notes": ["The conductivity isn't settled, since much of the heat would pass by tunnelling between modes, which this method overestimates in a crystal of weakly bound layers, chains or molecules.", "The solution itself came to 0.76 W/(m K), as a mean over directions. That and the figures below may be far off, and count as no values. The force constants were fitted to the forces in 36 randomly displaced supercells, with Born charges found by perturbation theory with PBEsol+U, on the crystal as relaxed in that, with a U of 2.8 eV on Cr.", "By direction, the solution came to 0.46 W/(m K) along a, 0.75 along b and 1.09 along c, and its principal values are 0.43, 0.75 and 1.09. The lowest lies 2° from the normal to b and c. These values by direction aren't settled, since the mesh of phonons is too coarse for them.", "The heat capacity is 1.74 MJ/(m³ K). In displacements as large as classical thermal motion's, the cubic forces are 16% of the harmonic ones. The strongest bonds set that figure, which says little of a loosely held atom. Over all the modes, most of which carry little heat, the phonons' widths are on average 6.5% of their frequencies, and would be 4.2% without four-phonon scattering. Four-phonon collisions make 23% of the scattering of those that carry the heat.", "Half of the heat is carried by phonons below 33 cm⁻¹, and nine tenths below 231, in a spectrum that reaches 658 and whose widest gap runs from 428 to 498. Half is carried by free paths of over 10 nm, in modes that hold 0.39% of the heat capacity. Half is carried by phonons that are faster than 1.9 km/s, and half by those that live longer than 6.3 ps. These medians follow whichever modes still carry the heat, so more scattering can raise them.", "By frequency, in steps of 50 cm⁻¹ from zero, the shares of the heat are 59, 14, 6, 7, 4, 4 and 4%, with 2% above 350. By branch, counted from the lowest at each wavevector, the first 6 carry 23, 15, 1, 19, 2 and 1%, and the other 54 together 39%.", "These are the 8 modes with the largest shares of the heat on this mesh of 315 wavevectors, each with its number of equivalent wavevectors, its frequency, speed and lifetime, and their joint share: branch 4 at q = (0, 1/5, 0), ×2, 33 cm⁻¹, 4.9 km/s, 30 ps, 13.9%; branch 4 at q = (1/7, 1/5, 0), ×4, 35 cm⁻¹, 3.8 km/s, 7.3 ps, 3.8%; branch 1 at q = (1/7, 0, −1/9), ×2, 18 cm⁻¹, 2.3 km/s, 33 ps, 3.7%; branch 1 at q = (1/7, 0, 0), ×2, 9 cm⁻¹, 1.1 km/s, 120 ps, 3.5%; branch 1 at q = (0, 0, 1/9), ×2, 11 cm⁻¹, 1.9 km/s, 45 ps, 3.3%; branch 2 at q = (1/7, 0, 0), ×2, 12 cm⁻¹, 1.6 km/s, 54 ps, 3.1%; branch 2 at q = (1/7, 1/5, 0), ×4, 21 cm⁻¹, 1.9 km/s, 22 ps, 3.0%; branch 2 at q = (1/7, 0, −1/9), ×2, 20 cm⁻¹, 2.5 km/s, 16 ps, 2.1%. The modes nearest Γ also stand for the longer waves that the mesh misses, so their shares, and those of the lowest frequencies, depend on the mesh. The four-phonon rates are sampled at random, so the lifetime and share of a mode that is scattered mostly that way can be far off.", "It would be 32% higher without four-phonon scattering, 1% higher with one isotope of each element, and 2% higher by relaxation times. Tunnelling between modes gives 25% of it, or 0.19 W/(m K), which is left out of the shares of the heat above. Our own correction for the longest sound waves, which phono3py's mesh samples poorly, gives 14% of the conductivity. In grains of 100 nm, whose walls scatter every phonon, it is 0.63 W/(m K), or 83% as much. Of the heat in those grains, tunnelling aside, half is carried below 57 cm⁻¹ and nine tenths below 275, and the lowest three branches carry 35%. Tunnelling isn't calculated again for the mean values without four-phonon scattering, with one isotope of each element and in grains, but is held at 0.19 W/(m K).", "By the fitted force constants, the lowest optical mode at Γ is 31 cm⁻¹, with 69% of its kinetic energy on Ag and 24% on S (17% on S3); and the lowest mode of the waves that double the cell, at q = (1/2, 0, 0), is 20 cm⁻¹, moving the atoms mostly along c, with 43% of its kinetic energy on Ag, 36% on S (13% on S3 and 12% on S2) and 12% on P. Under 40 cm⁻¹ the fit can be off by tens of cm⁻¹, and can hide a weak instability.", "At 300 K its phonons are strongly damped. Heat then also shifts their frequencies, which is left out, and can change the value by a third or more.", "A separate calculation of its harmonic spectrum, by frozen waves, found no imaginary mode at its own wavevectors."]}, "run_times": {"this_property": ["Drawing of randomly displaced supercells: 4 s on 4 vCPUs (AMD EPYC).", "r²SCAN+rVV10 single point, 40 runs (spin-polarised): from 47 s (120 atoms, 4 k-points) to 5.0 min (200 atoms, 8 k-points) on 16 vCPUs (AMD EPYC), summing to 69 min.", "PBEsol+U single point (40 atoms, 12 k-points, spin-polarised): 29 s on 4 vCPUs (AMD EPYC).", "PBEsol+U relaxation, 2 runs (40 atoms, spin-polarised): 30 s (48 k-points, 2 steps) and 34 s (12 k-points, 10 steps) on 16 vCPUs (AMD EPYC).", "PBEsol+U single point with band energies, 3 runs (40 atoms, 48 k-points, spin-polarised): from 44 s (bands at 11 k-points) to 1.9 min (bands at 65 k-points) on 16 vCPUs, summing to 3.8 min.", "PBEsol+U DFPT permittivity and Born charges with their ground state (40 atoms, 30 k-points, spin-polarised): 51 min on 32 vCPUs (Intel Xeon).", "phono3py and FourPhonon, phonon Boltzmann transport with three-phonon scattering and randomly sampled four-phonon processes, after a fit of force constants to given forces (20 atoms, 315 three-phonon q-points): 5.2 min on 16 vCPUs (Intel Xeon).", "Together these used 48 vCPU-hours."]}}